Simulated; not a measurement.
{"material": "Ta(110) on BaF₂(110) (fluorite structure)", "family": "metal films on oxides and halides", "design": {"metal": "Ta(110)", "substrate": "BaF2(110)"}, "interface": "Ta(110) on BaF₂(110) (fluorite structure)", "metal_structure": "bcc", "model": "A clean film on a clean face, at 0 K. It is strained to a common cell with at least six of its atoms to a layer, and never to a smaller one or a multiple of that, even where the two lattices match, so it usually meets the face at many different sites. The work of adhesion is the work to part them, or twice the metal's surface energy if that is less. The contact angle follows from it by the Young–Dupré equation.", "method": "r²SCAN+rVV10 with PAW at 450 eV, in the DFT code. The learned potential PET-MAD searched for the face's reconstruction and the film's placing, and DFT relaxed the lowest that it found, with the ceramic's lower half held and the film's outer layers rigid. There is no dipole correction. Each material's crystal and surface energy, and an insulator's band edges, were calculated once beforehand, and aren't among this design's timed runs.", "check_against_measurements": {"summary": "The work of adhesion was compared with published wetting, mostly read at second hand (Harding 1970, Ogino 1973, Li 1992, Gladkikh 2015, and others). Nearly all is of liquid drops, whose works were divided by 0.78, the median ratio of the liquids' measured tensions to the calculated surface energies. On 46 pairs, changes were 0.73 J/m² off, against 0.84 for predicting none, but changes of substrate alone were no better than predicting none, and Fe, Co and Ni on silica came out about 1 J/m² too low. So the least change is supported only for a change of metal. A single contact angle, fitted to all pairs, does better, at 0.60. Pairs that reacted in the laboratory were left out, though some are allowed here, such as Ti on MgO. The angle was not scored, and the height and the barrier are unchecked. Three pairs that were found later, on Y₂O₃ and BaTiO₃, were missed by 0.4 to 0.6 J/m², and leave those figures nearly as they are. Only 16 of the listed crystals were compared, so the rest are unchecked, as are films of Sb, Bi and compounds.", "properties": {"work of adhesion": {"bar": "missed, with an error in a change of 0.73 J/m² where at most 0.45 was allowed, and 73% of signs right where 80% were needed", "least_change_taken_as_resolved": "0.8 J/m²"}}, "failed": {"a work of adhesion's change between two substrates": "an error in a change of 0.68 J/m², against a bar of 0.45 and 0.60 for predicting no change"}}, "work_of_adhesion_J_per_m2": 0.76, "work_to_part_J_per_m2": 0.76, "work_to_part_before_sides_relax_J_per_m2": 1.73, "work_to_part_by_PET_MAD_J_per_m2": 0.6, "given_back_as_sides_relax_J_per_m2": {"film": 0.34, "ceramic": 0.63}, "contact_angle_degrees": 137, "metal_surface_energy_J_per_m2": 2.86, "ceramic_surface_energy_mean_of_both_faces_J_per_m2": 0.6, "first_layer_above_highest_ceramic_atom_angstrom": 2.29, "first_layer_to_nearest_ceramic_atom": {"Ta–F": {"least_angstrom": 2.04, "mean_angstrom": 3.08, "film_atoms": 18, "film_atoms_near_the_least": 7, "near_means_within_angstrom": 0.35}, "Ta–Ba": {"least_angstrom": 3.2, "mean_angstrom": 3.77, "film_atoms": 18, "film_atoms_near_the_least": 5, "near_means_within_angstrom": 0.35}}, "in_the_top_angstrom_of_a_cell_of_the_bare_face": "2 F and 1 Ba", "area_angstrom2": 134.2, "film_principal_strains": [0.0117, -0.0402], "angle_as_laid_between_film_shortest_in_plane_bond_and_face_shortest_repeat_degrees": 21.1, "k_mesh": [3, 2, 1], "electron_barrier_with_HSE06_edges_eV": 2.52, "ceramic_HSE06_gap_on_its_mesh_eV": 8.87, "barrier_range_over_the_middle_atoms_eV": 0.95, "barrier_definition": "The bulk's HSE06 conduction edge, lined up on the electrostatic potential at the slab's middle atoms, less the slab's r²SCAN+rVV10 Fermi level. The range is the span of those atoms' line-ups. That span is between single sites of a thin, relaxed slab, and isn't the mean's error. In 173 test designs the innermost atoms alone moved the mean by at most about 0.25 eV.", "bulk_HSE06_and_r2SCAN_edges_seconds_on_16_CPUs": 5, "structure_relaxed_by_PET_MAD": {"cell_angstrom": [[-8.714, 6.162, 0.0], [-4.357, -12.323, 0.0], [0.0, 0.0, 27.645]], "elements": ["F", "F", "F", "F", "F", "Ba", "Ba", "Ba", "Ba", "Ba", "F", "F", "F", "F", "F", "F", "F", "F", "F", "F", "Ba", "Ba", "Ba", "Ba", "Ba", "F", "F", "F", "F", "F", "F", "F", "F", "F", "F", "Ba", "Ba", "Ba", "Ba", "Ba", "F", "F", "F", "F", "F", "F", "F", "F", "F", "F", "Ba", "Ba", "Ba", "Ba", "Ba", "F", "F", "F", "F", "F", "Ta", "Ta", "Ta", "Ta", "Ta", "Ta", "Ta", "Ta", "Ta", "Ta", "Ta", "Ta", "Ta", "Ta", "Ta", "Ta", "Ta", "Ta", "Ta", "Ta", "Ta", "Ta", "Ta", "Ta", "Ta", "Ta", "Ta", "Ta", "Ta", "Ta", "Ta", "Ta", "Ta", "Ta", "Ta", "Ta", "Ta", "Ta", "Ta", "Ta", "Ta", "Ta", "Ta", "Ta", "Ta", "Ta", "Ta", "Ta", "Ta", "Ta", "Ta", "Ta", "Ta", "Ta", "Ta", "Ta", "Ta", "Ta", "Ta", "Ta", "Ta", "Ta", "Ta", "Ta", "Ta", "Ta", "Ta", "Ta", "Ta", "Ta", "Ta", "Ta"], "positions_angstrom": [[-6.535, -4.736, 5.513], [-6.535, 1.425, 5.513], [-2.178, -4.736, 5.513], [-2.178, 1.425, 5.513], [-10.891, -4.736, 5.513], [-8.714, -6.161, 5.547], [-8.714, 0.0, 5.547], [-4.357, -6.161, 5.547], [-4.357, 0.0, 5.547], [-0.001, 0.0, 5.547], [-6.533, -1.429, 5.5], [-10.89, -7.591, 5.5], [-2.176, -1.429, 5.5], [-6.533, -7.591, 5.5], [-10.89, -1.429, 5.5], [-8.714, -1.54, 7.596], [-8.714, 4.621, 7.596], [-4.357, -1.54, 7.596], [-8.714, -7.702, 7.596], [-4.357, -7.702, 7.596], [-6.535, -3.081, 7.596], [-6.535, 3.081, 7.596], [-2.178, -3.081, 7.596], [-6.535, -9.242, 7.596], [-10.892, -3.081, 7.596], [-8.714, -4.621, 7.596], [-8.714, 1.54, 7.596], [-4.357, -4.621, 7.596], [-4.357, 1.54, 7.596], [-4.357, -10.783, 7.596], [-6.473, -4.704, 9.866], [-6.659, 1.618, 9.906], [-2.127, -4.567, 10.016], [-2.348, 1.461, 9.858], [-10.702, -4.766, 9.737], [-8.635, -6.292, 9.712], [-8.689, -0.041, 9.784], [-4.25, -6.188, 9.774], [-4.49, 0.104, 9.803], [-0.074, 0.123, 9.72], [-6.447, -1.581, 9.868], [-6.679, 4.789, 9.676], [-2.287, -1.462, 9.916], [-6.332, -7.615, 9.827], [-10.874, -1.497, 9.781], [-8.694, -1.884, 11.563], [-9.048, 5.281, 12.575], [-4.716, -1.652, 12.69], [-8.643, -8.755, 10.794], [-3.79, -7.715, 12.713], [-6.662, -3.252, 11.975], [-6.543, 3.5, 11.848], [-2.273, -2.9, 12.06], [-6.405, -9.226, 11.867], [-10.775, -3.27, 11.802], [-8.848, -5.424, 12.536], [-8.628, 2.276, 12.739], [-4.274, -4.608, 12.665], [-5.593, 1.292, 12.752], [-4.299, -9.784, 10.679], [-18.726, -4.72, 14.766], [-16.057, -5.744, 15.172], [-13.438, -6.776, 14.647], [-19.545, -1.668, 15.205], [-20.654, -6.799, 15.196], [-17.95, -7.796, 14.793], [-15.356, -8.832, 15.329], [-12.775, -9.956, 14.826], [-19.947, -9.822, 15.28], [-17.333, -10.849, 14.768], [-14.716, -11.969, 15.206], [-21.941, -11.84, 14.607], [-19.307, -12.881, 15.18], [-16.668, -13.985, 14.755], [-22.668, -8.821, 15.186], [-16.868, -2.625, 15.143], [-18.515, -16.037, 15.199], [-15.86, -17.04, 15.168], [-19.136, -3.208, 17.39], [-16.476, -4.189, 17.407], [-13.799, -5.261, 17.389], [-11.163, -6.264, 17.402], [-21.075, -5.231, 17.386], [-18.4, -6.251, 17.352], [-15.761, -7.268, 17.44], [-13.082, -8.319, 17.34], [-20.338, -8.293, 17.45], [-17.667, -9.341, 17.374], [-15.016, -10.402, 17.441], [-22.288, -10.386, 17.381], [-19.607, -11.395, 17.432], [-16.971, -12.423, 17.349], [-14.293, -13.458, 17.43], [-21.587, -13.427, 17.364], [-18.914, -14.464, 17.417], [-16.254, -15.486, 17.4], [-18.778, -4.72, 19.815], [-16.115, -5.747, 19.815], [-13.453, -6.774, 19.815], [-19.504, -1.64, 19.815], [-20.714, -6.774, 19.815], [-18.052, -7.801, 19.815], [-15.389, -8.828, 19.815], [-12.727, -9.855, 19.815], [-19.988, -9.855, 19.815], [-17.326, -10.882, 19.815], [-14.663, -11.909, 19.815], [-21.924, -11.909, 19.815], [-19.262, -12.936, 19.815], [-16.6, -13.963, 19.815], [-22.651, -8.828, 19.815], [-16.842, -2.667, 19.815], [-18.536, -16.017, 19.815], [-15.873, -17.044, 19.815], [-19.141, -3.18, 22.145], [-16.478, -4.207, 22.145], [-13.816, -5.234, 22.145], [-11.153, -6.261, 22.145], [-21.077, -5.234, 22.145], [-18.415, -6.261, 22.145], [-15.752, -7.288, 22.145], [-13.09, -8.315, 22.145], [-20.351, -8.315, 22.145], [-17.689, -9.342, 22.145], [-15.026, -10.369, 22.145], [-22.288, -10.369, 22.145], [-19.625, -11.396, 22.145], [-16.962, -12.422, 22.145], [-14.3, -13.449, 22.145], [-21.561, -13.449, 22.145], [-18.899, -14.476, 22.145], [-16.236, -15.503, 22.145]]}, "structure_relaxed_by_DFT": {"cell_angstrom": [[-8.714, 6.162, 0.0], [-4.357, -12.323, 0.0], [0.0, 0.0, 27.645]], "elements": ["F", "F", "F", "F", "F", "Ba", "Ba", "Ba", "Ba", "Ba", "F", "F", "F", "F", "F", "F", "F", "F", "F", "F", "Ba", "Ba", "Ba", "Ba", "Ba", "F", "F", "F", "F", "F", "F", "F", "F", "F", "F", "Ba", "Ba", "Ba", "Ba", "Ba", "F", "F", "F", "F", "F", "F", "F", "F", "F", "F", "Ba", "Ba", "Ba", "Ba", "Ba", "F", "F", "F", "F", "F", "Ta", "Ta", "Ta", "Ta", "Ta", "Ta", "Ta", "Ta", "Ta", "Ta", "Ta", "Ta", "Ta", "Ta", "Ta", "Ta", "Ta", "Ta", "Ta", "Ta", "Ta", "Ta", "Ta", "Ta", "Ta", "Ta", "Ta", "Ta", "Ta", "Ta", "Ta", "Ta", "Ta", "Ta", "Ta", "Ta", "Ta", "Ta", "Ta", "Ta", "Ta", "Ta", "Ta", "Ta", "Ta", "Ta", "Ta", "Ta", "Ta", "Ta", "Ta", "Ta", "Ta", "Ta", "Ta", "Ta", "Ta", "Ta", "Ta", "Ta", "Ta", "Ta", "Ta", "Ta", "Ta", "Ta", "Ta", "Ta", "Ta", "Ta", "Ta", "Ta"], "positions_angstrom": [[-6.535, -4.736, 5.513], [-6.535, 1.425, 5.513], [-2.178, -4.736, 5.513], [-2.178, 1.425, 5.513], [-10.891, -4.736, 5.513], [-8.714, -6.161, 5.547], [-8.714, 0.0, 5.547], [-4.357, -6.161, 5.547], [-4.357, 0.0, 5.547], [-0.001, 0.0, 5.547], [-6.533, -1.429, 5.5], [-10.89, -7.591, 5.5], [-2.176, -1.429, 5.5], [-6.533, -7.591, 5.5], [-10.89, -1.429, 5.5], [-8.714, -1.54, 7.596], [-8.714, 4.621, 7.596], [-4.357, -1.54, 7.596], [-8.714, -7.702, 7.596], [-4.357, -7.702, 7.596], [-6.535, -3.081, 7.596], [-6.535, 3.081, 7.596], [-2.178, -3.081, 7.596], [-6.535, -9.242, 7.596], [-10.892, -3.081, 7.596], [-8.714, -4.621, 7.596], [-8.714, 1.54, 7.596], [-4.357, -4.621, 7.596], [-4.357, 1.54, 7.596], [-4.357, -10.783, 7.596], [-6.378, -4.761, 9.735], [-6.723, 1.63, 9.838], [-2.072, -4.61, 9.902], [-2.252, 1.432, 9.78], [-10.813, -4.874, 9.622], [-8.648, -6.218, 9.665], [-8.646, -0.118, 9.782], [-4.232, -6.222, 9.798], [-4.465, 0.243, 9.913], [-0.067, 0.107, 9.704], [-6.358, -1.458, 9.864], [-6.66, 4.78, 9.627], [-2.307, -1.455, 9.852], [-6.399, -7.534, 9.719], [-10.843, -1.415, 9.783], [-8.624, -2.978, 10.303], [-8.933, 5.018, 12.341], [-4.625, -1.752, 12.49], [-8.626, -9.039, 10.51], [-3.92, -7.786, 12.494], [-6.597, -3.264, 11.743], [-6.45, 3.492, 11.747], [-2.244, -2.967, 11.896], [-6.339, -9.149, 11.678], [-10.777, -3.313, 11.605], [-9.149, -5.841, 12.342], [-8.558, 2.118, 12.456], [-4.299, -4.72, 12.392], [-5.633, 1.104, 12.488], [-4.265, -9.583, 10.331], [-18.754, -4.995, 14.524], [-16.02, -5.946, 14.895], [-13.41, -6.989, 14.418], [-19.573, -1.974, 15.028], [-20.706, -7.018, 14.905], [-17.955, -8.007, 14.635], [-15.317, -9.04, 15.098], [-12.776, -10.231, 14.544], [-20.034, -10.04, 14.998], [-17.385, -11.027, 14.503], [-14.764, -12.199, 14.936], [-22.032, -12.098, 14.408], [-19.412, -13.078, 14.942], [-16.746, -14.14, 14.565], [-22.714, -9.026, 14.909], [-16.878, -2.895, 14.92], [-18.548, -16.237, 14.941], [-15.906, -17.217, 14.944], [-19.158, -3.463, 17.192], [-16.49, -4.429, 17.177], [-13.82, -5.475, 17.151], [-11.182, -6.482, 17.17], [-21.102, -5.474, 17.152], [-18.417, -6.486, 17.123], [-15.78, -7.48, 17.198], [-13.104, -8.558, 17.074], [-20.367, -8.517, 17.199], [-17.694, -9.556, 17.13], [-15.038, -10.627, 17.202], [-22.312, -10.604, 17.119], [-19.642, -11.603, 17.192], [-17.01, -12.622, 17.097], [-14.32, -13.677, 17.186], [-21.599, -13.658, 17.122], [-18.935, -14.682, 17.188], [-16.282, -15.705, 17.191], [-18.798, -4.943, 19.522], [-16.136, -5.97, 19.522], [-13.473, -6.997, 19.522], [-19.524, -1.862, 19.522], [-20.734, -6.997, 19.522], [-18.072, -8.024, 19.522], [-15.409, -9.051, 19.522], [-12.747, -10.078, 19.522], [-20.008, -10.078, 19.522], [-17.346, -11.104, 19.522], [-14.683, -12.131, 19.522], [-21.945, -12.131, 19.522], [-19.282, -13.158, 19.522], [-16.62, -14.185, 19.522], [-22.671, -9.051, 19.522], [-16.862, -2.889, 19.522], [-18.556, -16.239, 19.522], [-15.894, -17.266, 19.522], [-19.161, -3.403, 21.852], [-16.499, -4.43, 21.852], [-13.836, -5.456, 21.852], [-11.174, -6.483, 21.852], [-21.098, -5.456, 21.852], [-18.435, -6.483, 21.852], [-15.772, -7.51, 21.852], [-13.11, -8.537, 21.852], [-20.371, -8.537, 21.852], [-17.709, -9.564, 21.852], [-15.046, -10.591, 21.852], [-22.308, -10.591, 21.852], [-19.645, -11.618, 21.852], [-16.983, -12.645, 21.852], [-14.32, -13.672, 21.852], [-21.582, -13.672, 21.852], [-18.919, -14.699, 21.852], [-16.257, -15.726, 21.852]]}, "notes_on_the_results": {"warnings": ["The ceramic's top, from which the height is taken, is at its highest F, and 0.59 Å above the bare face's. Of the atoms in its outer 1 Å, 7 of 10 F have risen by 0.44 to 0.59 Å, 3 of 10 F have sunk by 1.40 to 1.60 Å and 2 of 5 Ba have sunk by 0.16 to 0.24 Å. The rest have kept their heights within 0.1 Å."]}, "run_times": ["search of a film's placings with PET-MAD (132 atoms): 153 s on 16 vCPUs (AMD EPYC).", "r²SCAN+rVV10 relaxation of a slab, 6 runs (60 to 132 atoms): 46 to 1,649 s each on 16 vCPUs (AMD EPYC, Intel Xeon).", "r²SCAN+rVV10 levels of a slab (132 atoms): 109 s on 16 vCPUs (AMD EPYC)."]}